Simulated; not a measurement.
{"material": "amorphous SiO₂/largely crystalline HfO₂ with an oxide layer of 75% B and 25% La", "family": "dipole layers between amorphous silica and largely crystalline hafnia", "design": {"dopant": "B", "codopant": "La", "share": 25}, "added_cations_1e14_per_cm2": {"B": 5.44, "La": 1.81}, "method": "Learned potentials made this structure. NEP89 quenched the two films, and PET-MAD relaxed them, and then, with every mass set to 25 u, melted the middle of the stack at 5000 K, held it at 3200 K for 4.5 ps, cooled it to 1400 K in 9 ps and then to 100 K, and relaxed it. r²SCAN at 500 eV (PAW, Γ point, dipole correction) then relaxed it for up to 12 steps, towards 0.12 eV/Å. Atoms tagged 0 stayed where the potentials put them, and those tagged 2 moved as one body. The undoped stacks' and crystalline oxides' values were calculated beforehand in the DFT code, with the same PAW files. A threshold shift is the vacuum step of a blank, which is the same stack with a layer of HfO₂, less this stack's.", "check_against_measurements": "This method missed its check: for six elements, differences between mean shifts were 0.32 V off, where 0.25 was allowed and predicting no change gives 0.44. That supports a large change's direction, and not its size. The other quantities are unchecked.", "limits": "There is no silicon channel, gate metal or fixed charge, and the layer was put at the interface by hand. The potentials have no explicit long-range electrostatics. PET-MAD's energies favour large dipoles more than r²SCAN's do, so it probably exaggerates differences between layers. The slab's free faces can set its gap. The melt's height is fixed by an assumed volume for each oxide, which the added thickness mostly repeats.", "note": "This is one small glass. Its step scatters from glass to glass by 0.6 to 1.2 V, depending on the layer, so only the mean of many is a prediction. A state's shares are as the DFT code divides it among the atoms, and another division would give other shares.", "zero_of_the_shifts": "The blank only adds HfO₂ to HfO₂, which should shift nothing, yet its vacuum step lies 0.26 ± 0.05 V from that of the stack with no layer, for an unknown cause. So the zero of these shifts is unsure by about that much, and those from the blank were mostly more negative than the measured ones.", "threshold_shift_of_all_cells_V": {"mean": -0.348, "standard_error": 0.078, "cells": 126, "mean_from_the_stack_with_no_layer": -0.085}, "r2SCAN": {"vacuum_step_hafnia_less_silica_eV": -1.751, "slab_gap_eV": 4.037, "highest_filled_state_shares": {"O": 0.93, "Si": 0.01, "Hf": 0.01, "B": 0.03, "La": 0.02}, "lowest_empty_state_shares": {"O": 0.41, "Si": 0.0, "Hf": 0.58, "B": 0.01, "La": 0.0}, "threshold_shift_V": 0.206, "largest_force_left_eV_per_angstrom": 0.104, "dopants": {"B": {"effective_coordination_number": 2.93, "oxygen_bond_angstrom": 1.369, "share_of_its_oxygens_on_Si": 0.53, "share_of_its_oxygens_on_Hf": 0.35}, "La": {"effective_coordination_number": 4.7, "oxygen_bond_angstrom": 2.378, "share_of_its_oxygens_on_Si": 0.6, "share_of_its_oxygens_on_Hf": 0.6}}, "Si_O_Si_bridges": 39, "oxygens_on_one_Si": 18, "O_O_bonds": 0}, "structure_from_the_learned_potentials": {"cell_angstrom": [10.5, 10.5, 29.0], "elements": "O Si Si Si O O O Si O O O O O O O Si O O Si Si O O Si O O Si O O Si O Si O Si O Si O O O Si O O O O O Si Si O O O Si O O O O Si O O Si O O O O O Si O Si O Si Si Si O O O O O Hf O Hf O O Hf Hf Hf Hf Hf O O O Hf O O O O Hf O Hf O O O O O O O O O O O O O Hf O Hf Hf O Hf Hf O O O O Hf Hf O O O Hf O O Hf O Hf Hf Hf O O O Hf O O O O Hf O O B B O O O O B O B B O O O O La B O O O La", "tags": "11101010011010101100010010001110100001111110111101101010100001010011101011112111111121212122222122121222122212212221111121112221112222112212212111111111111111111111", "positions_angstrom": [[10.443, 7.792, 15.243], [6.292, 9.614, 10.391], [10.32, 4.36, 15.312], [6.634, 8.382, 7.504], [7.019, 8.06, 17.854], [3.826, 2.789, 8.819], [7.611, 9.861, 11.297], [9.465, 2.589, 8.272], [0.504, 2.255, 7.808], [8.273, 9.442, 15.742], [1.796, 5.66, 12.089], [0.215, 10.23, 7.766], [5.386, 8.468, 11.124], [9.564, 5.928, 6.085], [5.457, 0.5, 10.332], [0.152, 10.073, 6.13], [0.359, 3.128, 11.708], [6.242, 3.004, 10.789], [8.408, 1.641, 5.835], [4.251, 2.934, 7.279], [5.741, 6.997, 7.506], [5.57, 1.439, 12.786], [5.97, 5.375, 7.427], [7.142, 5.053, 6.363], [6.919, 5.527, 11.387], [5.689, 0.572, 6.097], [8.088, 7.968, 6.961], [10.138, 7.206, 8.395], [10.469, 1.737, 10.893], [9.845, 4.932, 13.915], [6.064, 4.6, 10.434], [8.391, 1.663, 7.47], [3.433, 3.595, 10.157], [6.766, 9.087, 8.946], [2.854, 0.858, 6.143], [1.548, 0.157, 5.471], [4.211, 0.313, 5.427], [1.18, 1.056, 10.001], [10.494, 7.144, 9.986], [7.734, 6.93, 15.763], [4.42, 4.849, 10.477], [9.056, 8.872, 13.241], [1.92, 4.14, 10.013], [4.683, 4.481, 6.98], [9.123, 9.532, 11.737], [4.554, 8.373, 12.505], [5.348, 7.378, 13.572], [9.326, 2.239, 9.844], [3.076, 2.492, 6.218], [9.631, 9.076, 14.786], [10.198, 5.615, 10.584], [6.43, 4.784, 8.863], [9.675, 8.327, 10.774], [9.149, 4.119, 7.875], [7.152, 8.367, 16.221], [2.651, 0.53, 7.753], [4.686, 1.791, 16.467], [9.586, 7.378, 6.862], [9.504, 0.503, 5.437], [8.792, 3.213, 5.436], [6.974, 1.133, 5.246], [3.716, 2.428, 11.262], [6.045, 9.573, 6.591], [5.241, 1.825, 11.265], [5.433, 1.809, 7.134], [8.686, 4.574, 6.382], [9.926, 0.462, 11.764], [1.194, 0.307, 15.85], [0.877, 4.615, 11.173], [1.196, 0.878, 8.387], [0.08, 10.386, 14.754], [10.424, 8.464, 5.964], [6.345, 2.622, 18.107], [1.324, 5.052, 19.549], [1.033, 2.385, 20.102], [8.384, 6.274, 17.676], [10.123, 1.184, 21.938], [10.239, 1.086, 19.026], [1.418, 4.431, 15.685], [8.54, 2.53, 20.092], [4.685, 1.364, 18.554], [10.182, 4.0, 19.714], [10.167, 8.589, 19.685], [6.81, 9.32, 19.554], [6.623, 4.962, 23.327], [8.502, 5.051, 19.338], [4.875, 8.914, 23.691], [4.84, 2.618, 20.146], [4.875, 7.546, 22.221], [4.883, 5.113, 19.776], [3.119, 3.712, 21.741], [6.623, 6.43, 21.932], [10.127, 3.712, 21.744], [10.123, 4.961, 23.33], [3.121, 1.183, 21.936], [6.656, 1.269, 16.394], [4.87, 3.665, 23.692], [1.376, 8.911, 23.693], [6.513, 5.386, 17.906], [10.122, 6.431, 21.937], [1.047, 10.138, 19.625], [1.375, 3.664, 23.704], [1.372, 0.854, 23.753], [8.373, 0.858, 23.752], [3.046, 2.678, 18.213], [8.37, 6.109, 23.75], [6.63, 3.71, 21.744], [4.874, 0.856, 23.746], [8.542, 1.551, 17.096], [4.874, 2.296, 22.22], [6.631, 8.96, 21.738], [3.022, 3.075, 16.191], [1.373, 7.546, 22.218], [1.372, 6.108, 23.751], [8.374, 7.548, 22.219], [3.086, 4.119, 19.592], [6.39, 4.788, 14.437], [9.706, 5.259, 16.586], [10.01, 7.458, 18.05], [1.537, 7.751, 20.112], [10.123, 10.208, 23.324], [3.111, 9.123, 19.69], [8.765, 10.175, 19.383], [4.865, 6.254, 15.627], [3.125, 6.432, 21.936], [6.626, 10.211, 23.323], [10.125, 8.96, 21.737], [6.266, 10.491, 17.823], [6.675, 3.909, 19.531], [8.256, 7.808, 20.136], [1.372, 2.299, 22.227], [8.375, 2.3, 22.225], [3.122, 10.207, 23.323], [8.378, 3.666, 23.702], [2.209, 9.45, 16.017], [0.473, 0.51, 17.264], [3.122, 4.96, 23.328], [6.627, 1.182, 21.933], [4.899, 10.312, 19.938], [4.875, 6.108, 23.754], [8.377, 8.914, 23.694], [4.842, 6.431, 18.214], [3.122, 8.959, 21.736], [4.828, 7.786, 19.833], [2.976, 9.351, 17.126], [5.446, 0.356, 13.593], [10.216, 2.951, 17.918], [3.302, 5.287, 17.768], [4.559, 9.824, 13.231], [6.221, 0.366, 14.694], [9.489, 2.458, 16.829], [3.241, 10.381, 17.973], [2.18, 6.897, 11.579], [5.247, 7.373, 14.943], [3.249, 8.095, 17.694], [4.187, 4.069, 15.0], [3.112, 7.681, 12.235], [2.042, 1.578, 15.382], [7.936, 6.009, 13.319], [5.192, 4.951, 14.963], [5.61, 8.479, 15.688], [9.714, 2.866, 15.554], [1.564, 7.392, 10.434], [1.316, 6.682, 16.718]]}, "structure_after_r2SCAN": {"cell_angstrom": [10.5, 10.5, 29.0], "elements": "O Si Si Si O O O Si O O O O O O O Si O O Si Si O O Si O O Si O O Si O Si O Si O Si O O O Si O O O O O Si Si O O O Si O O O O Si O O Si O O O O O Si O Si O Si Si Si O O O O O Hf O Hf O O Hf Hf Hf Hf Hf O O O Hf O O O O Hf O Hf O O O O O O O O O O O O O Hf O Hf Hf O Hf Hf O O O O Hf Hf O O O Hf O O Hf O Hf Hf Hf O O O Hf O O O O Hf O O B B O O O O B O B B O O O O La B O O O La", "tags": "11101010011010101100010010001110100001111110111101101010100001010011101011112111111121212122222122121222122212212221111121112221112222112212212111111111111111111111", "positions_angstrom": [[10.341, 7.554, 15.071], [6.225, 9.573, 10.375], [10.279, 4.044, 15.155], [6.634, 8.382, 7.504], [6.938, 7.746, 17.749], [3.826, 2.789, 8.819], [7.525, 9.853, 11.294], [9.465, 2.589, 8.272], [0.504, 2.255, 7.808], [8.252, 9.223, 15.724], [1.733, 5.624, 12.11], [0.215, 10.23, 7.766], [5.356, 8.37, 11.061], [9.564, 5.928, 6.085], [5.347, 0.432, 10.326], [0.152, 10.073, 6.13], [0.356, 3.064, 11.691], [6.179, 2.933, 10.749], [8.408, 1.641, 5.835], [4.251, 2.934, 7.279], [5.741, 6.997, 7.506], [5.48, 1.368, 12.769], [5.97, 5.375, 7.427], [7.142, 5.053, 6.363], [6.899, 5.444, 11.376], [5.689, 0.572, 6.097], [8.088, 7.968, 6.961], [10.138, 7.206, 8.395], [10.44, 1.68, 10.887], [9.849, 4.639, 13.757], [6.032, 4.538, 10.416], [8.391, 1.663, 7.47], [3.4, 3.582, 10.154], [6.766, 9.087, 8.946], [2.854, 0.858, 6.143], [1.548, 0.157, 5.471], [4.211, 0.313, 5.427], [1.161, 1.016, 10.001], [10.444, 7.106, 9.986], [7.661, 6.736, 15.631], [4.4, 4.822, 10.479], [8.92, 8.756, 13.173], [1.892, 4.14, 10.017], [4.683, 4.481, 6.98], [9.034, 9.483, 11.702], [4.535, 8.259, 12.446], [5.3, 7.209, 13.481], [9.318, 2.22, 9.837], [3.076, 2.492, 6.218], [9.557, 8.882, 14.688], [10.154, 5.572, 10.582], [6.43, 4.784, 8.863], [9.59, 8.283, 10.738], [9.149, 4.119, 7.875], [7.094, 8.157, 16.148], [2.651, 0.53, 7.753], [4.678, 1.517, 16.309], [9.586, 7.378, 6.862], [9.504, 0.503, 5.437], [8.792, 3.213, 5.436], [6.974, 1.133, 5.246], [3.651, 2.406, 11.255], [6.045, 9.573, 6.591], [5.161, 1.772, 11.248], [5.433, 1.809, 7.134], [8.686, 4.574, 6.382], [9.867, 0.395, 11.729], [1.19, 0.054, 15.687], [0.833, 4.57, 11.184], [1.196, 0.878, 8.387], [0.05, 10.155, 14.611], [10.424, 8.464, 5.964], [6.292, 2.308, 17.988], [1.282, 4.725, 19.448], [0.922, 2.044, 19.956], [8.311, 5.964, 17.507], [10.026, 0.862, 21.789], [10.152, 0.769, 18.835], [1.366, 4.134, 15.556], [8.428, 2.247, 19.946], [4.616, 1.053, 18.402], [10.134, 3.696, 19.575], [10.071, 8.268, 19.534], [6.718, 9.007, 19.425], [6.526, 4.641, 23.177], [8.458, 4.748, 19.17], [4.777, 8.593, 23.542], [4.739, 2.302, 19.998], [4.777, 7.225, 22.071], [4.828, 4.808, 19.626], [3.022, 3.39, 21.591], [6.526, 6.108, 21.783], [10.029, 3.39, 21.594], [10.025, 4.639, 23.18], [3.024, 0.861, 21.786], [6.659, 0.992, 16.289], [4.773, 3.343, 23.542], [1.278, 8.589, 23.543], [6.454, 5.064, 17.752], [10.025, 6.109, 21.787], [0.952, 9.812, 19.434], [1.278, 3.342, 23.554], [1.275, 0.532, 23.604], [8.276, 0.536, 23.603], [2.99, 2.361, 18.052], [8.272, 5.787, 23.601], [6.533, 3.388, 21.594], [4.777, 0.534, 23.596], [8.541, 1.266, 17.024], [4.776, 1.974, 22.07], [6.533, 8.638, 21.588], [3.032, 2.819, 16.045], [1.275, 7.224, 22.069], [1.275, 5.786, 23.601], [8.276, 7.226, 22.069], [3.048, 3.799, 19.44], [6.411, 4.582, 14.389], [9.614, 4.963, 16.385], [9.944, 7.142, 17.887], [1.441, 7.443, 19.966], [10.026, 9.886, 23.174], [3.013, 8.805, 19.536], [8.679, 9.859, 19.231], [4.854, 6.064, 15.531], [3.028, 6.11, 21.787], [6.528, 9.889, 23.173], [10.028, 8.638, 21.587], [6.225, 10.18, 17.684], [6.645, 3.601, 19.387], [8.17, 7.49, 19.993], [1.275, 1.977, 22.078], [8.278, 1.978, 22.076], [3.025, 9.886, 23.173], [8.281, 3.344, 23.553], [2.192, 9.184, 15.824], [0.461, 0.238, 17.097], [3.025, 4.638, 23.178], [6.529, 0.86, 21.784], [4.81, 10.008, 19.799], [4.778, 5.786, 23.604], [8.279, 8.592, 23.544], [4.781, 6.111, 18.066], [3.025, 8.638, 21.586], [4.733, 7.476, 19.681], [2.914, 9.048, 16.962], [5.456, 0.23, 13.506], [10.2, 2.688, 17.773], [3.246, 4.963, 17.607], [4.563, 9.704, 13.176], [6.331, 0.177, 14.534], [9.474, 2.179, 16.701], [3.189, 10.068, 17.816], [2.12, 6.853, 11.583], [5.223, 7.191, 14.848], [3.143, 7.783, 17.522], [4.176, 3.884, 14.893], [3.067, 7.625, 12.216], [2.038, 1.328, 15.234], [7.965, 5.823, 13.271], [5.198, 4.75, 14.87], [5.57, 8.304, 15.589], [9.672, 2.552, 15.41], [1.502, 7.359, 10.45], [1.237, 6.404, 16.506]]}, "run_times": ["melt and quench of 2 cells with the learned potential PET-MAD, 64 runs (164 atoms): 2,804 to 8,060 s each on 4 vCPUs (AMD EPYC, Intel Xeon).", "r²SCAN relaxation, 128 runs (164 atoms): 140 to 1,223 s each on 16 vCPUs (AMD EPYC, Intel Xeon).", "HSE06 single point, 4 runs (164 atoms): 433 to 554 s each on 16 vCPUs (AMD EPYC)."]}